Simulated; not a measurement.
{"film": "amorphous SiBCN with 8% H", "guest": "Rh", "charge": "+1", "method": "Plane-wave PAW DFT in our DFT code, at Γ, in fixed periodic cells with one added atom of the guest. Many starts were proposed by a learned potential, and r²SCAN found every structure here, with a cutoff of 330 eV, coarse grids and a held total spin. Energies are single points at those structures, with a free spin and the program's search for lower electronic states, in r²SCAN, r²SCAN+rVV10 and PBEsol at 570 eV, and in HSE06 and DD-PBE0 at 510 eV. (The cutoffs are smooth, and the program's warnings quote their upper ends, 10% higher.) Another method may prefer another site, spin or path than r²SCAN's. DD-PBE0 is PBE0 with 1/ε∞ of exact exchange, here 0.27. A full shell with a wide gap was tested for a magnetic state only in r²SCAN. There is no spin–orbit coupling, and no thermal or zero-point term. A cell's highest filled and lowest empty Kohn–Sham levels are given where they lie at the guest, shifted for its images, which can put them outside the gap.", "cells": "The film is modelled by 5 periodic cells, with no surface, which were chosen from 12 for a low energy and a wide gap. Each was built from chosen groups, with no dangling bond, by Wooten, Winer and Weaire's bond switching on our own rough springs, at a chosen 2.3 g/cm³, so its chemistry is assumed, and a deposited film has more defects. The learned potential PET-MAD-S 1.6 then relaxed each, with or without a brief anneal, and kept whichever of 20 or more local disturbances lowered it, and r²SCAN+rVV10 relaxed it to zero stress. This record uses 3 of them. Once relaxed, the first has a threefold Si, a twofold B and two threefold C, and the second a twofold N.", "check_against_measurements": "This film and charge haven't been checked. In the method's main check, which it missed, singly charged ions' barriers in SiO₂ and As₂Se₃ were about a quarter too low. Six looser comparisons were from 56% too low to 31% too high, and four disputed or doubtful measurements were missed by factors of 2 to 9.", "known_errors": "Cells' barriers scatter by a median 21% of their mean. A missed chain leaves a barrier too high, and a missed site too low. Searched twice as hard from another seed, 11 barriers under 2.8 eV moved by a mean of 7% (37% at worst). Higher ones are usually too high: 11 moved by a mean of 12% (39% at worst), mostly downwards. The RPA, at r²SCAN's structures, differed from 113 full shells' barriers by a mean of 4%, and VASP's r²SCAN from 14 barriers by 1%. In cells four times as large, 9 barriers at charge +1 moved by a mean of 1.4%, and 3 other saddles weren't found again. Real films have rarer and deeper traps, and other defects, than a few small cells do.", "film_alone": {"atoms_in_a_cell": {"Si": 28, "B": 24, "N": 54, "C": 8, "H": 10}, "density_g_per_cm3": 2.4, "r²SCAN_permittivity_at_Γ_as_a_median_of_three_cells": {"static": 6.78, "optical": 3.76}, "gap_at_Γ_eV": {"r²SCAN": 2.57, "r²SCAN+rVV10": 2.55, "PBEsol": 2.1, "HSE06": 3.32, "DD-PBE0": 4.23}, "flaws_summed_over_these_cells": {"Si with 3 bonds": 1, "Si with 5 bonds": 1, "B with 2 bonds": 1, "N with 4 bonds": 4, "C with 3 bonds": 2, "N with 2 bonds": 1, "B with 4 bonds": 2}}, "definitions": "A cell's barrier is the highest top on the lowest chain of hops found that takes the guest from its lowest site to a site at least 10 Å away, and counts from the lowest site. The search, in r²SCAN, pulled the guest from the low sites in many directions, ran elastic bands between some of them, converged the saddles that mattered, and relaxed to both sides of each. The other methods were run only at the first site and r²SCAN's one or two highest tops, so they can miss their own highest. It's that atom's own barrier, with no field and no other defect. The charge is the whole cell's, and the barrier has no correction for its images. The film's strain energy is that of its atoms as they stand, with the guest taken away, over the untouched film. Its lasting change compares the last site with the first, each emptied and relaxed. Two of the film's atoms count as bonded up to 0.33 Å over their covalent radii's sum, unless both are Si, Ge, B or P and they share two or more N, O or C neighbours. A bond is listed as broken or made only if their distance also changes by over 0.5 Å, and a metal's contacts with metals, Si or Ge aren't listed.", "this_charge's_mean_energy_over_the_stablest_at_mid-gap_eV": {"HSE06": 0.27}, "mean_barrier_eV": {"r²SCAN": 3.52, "r²SCAN+rVV10": 3.56, "PBEsol": 3.64, "HSE06": 3.38, "DD-PBE0": 3.38}, "methods_spread_percent_of_r²SCAN's": 7, "methods_agree_on_the_cells'_order": false, "rates": {"about": "log₁₀ of the rate a second of such a move, from each method's mean barrier, with an assumed prefactor of 10¹³ a second, no field, and the film and the charge unchanged. An error of 0.2 eV is 1.5 powers of ten at 400 °C.", "100 °C": {"r²SCAN": -34.5, "r²SCAN+rVV10": -35.1, "PBEsol": -36.2, "HSE06": -32.7, "DD-PBE0": -32.7, "r²SCAN's_slowest_and_fastest_cells": [-52.9, -22.6]}, "400 °C": {"r²SCAN": -13.4, "r²SCAN+rVV10": -13.7, "PBEsol": -14.3, "HSE06": -12.3, "DD-PBE0": -12.3, "r²SCAN's_slowest_and_fastest_cells": [-23.5, -6.7]}}, "by_cell": {"cell 1": {"search": "9 paths that a learned potential proposed, 1107 pulls (425 of them drawing together atoms of the film that had lost a bond) and 18 bands met 344 sites and 96 converged saddles, in 47,011 force calls, of which the last 14,610 gained little or nothing.", "barrier_eV": {"r²SCAN": 4.88, "r²SCAN+rVV10": 4.89, "PBEsol": 4.88, "HSE06": 5.01, "DD-PBE0": 5.04}, "r²SCAN": {"lowest_site": {"film's_bonds_changed": {"broken": {"Si–N": 2, "B–C": 2}, "made": {"Si–N": 1, "B–N": 3, "C–N": 1}}, "neighbours_Å": "C 2.03, Si 2.32, N 2.32, Si 2.35, B 2.46", "guest's_Bader_charge_e": -0.56, "cell's_moment_μB": 0, "lowest_empty_level": {"over_the_film's_valence_edge_eV": 1.89, "share_on_the_guest": 0.23}, "film's_strain_energy_eV": 1.62, "atoms_within_3.6_Å_of_the_guest_xyz": "C 0.91 1.38 1.18; Si -1.61 1.15 -1.21; N -0.92 -1.89 -0.99; Si 1.74 0.21 -1.56; B -1.67 -1.79 0.20; N 1.62 -1.52 -1.77; Si -0.60 1.62 2.35; B -1.27 -0.91 2.64; N 1.07 2.81 0.67; N 2.20 -1.97 0.96; Si 2.77 1.03 1.00; Si 0.44 -2.71 -1.55; N -1.86 0.43 2.58; C -1.67 -2.18 1.73; N 3.01 1.02 -0.69; B 1.13 -2.93 1.07; N -3.01 1.43 -0.13; Si -0.41 3.33 -0.06; N -1.05 2.79 -1.56; N -1.47 2.80 1.25; C -2.16 0.14 -2.63; Si -2.31 -1.51 -2.01; N -3.11 -1.48 -0.29"}, "highest_top": {"distance_from_the_lowest_site_Å": 6.0, "film's_bonds_changed_since_then": {"broken": {"Si–N": 2, "B–N": 1, "N–H": 1}, "made": {"Si–N": 2, "N–H": 1}}, "neighbours_Å": "B 2.08, N 2.15, Si 2.16, N 2.22, N 2.38, Si 2.45", "guest's_Bader_charge_e": -0.15, "cell's_moment_μB": 0.0, "guest's_Hirshfeld_moment_μB": 0.22, "lowest_empty_level": {"over_the_film's_valence_edge_eV": 1.2, "share_on_the_guest": 0.29}, "film's_strain_energy_eV": 3.94, "atoms_within_3.6_Å_of_the_guest_xyz": "B 0.80 1.82 -0.61; N -1.97 -0.84 -0.18; Si -0.65 0.39 2.02; N 1.81 1.23 0.35; N 0.35 -1.07 2.10; Si 0.68 -0.25 -2.34; H 1.51 1.66 1.23; C -0.34 2.59 0.16; N 0.88 1.61 -2.07; H -0.22 -1.90 2.17; Si -1.98 -2.03 -1.44; N -0.71 -1.88 -2.49; N 0.04 1.85 2.64; N -2.15 -0.22 2.54; B -3.26 -0.39 -0.85; B -0.22 2.95 1.68; Si -3.07 -0.85 1.24; Si 3.27 0.46 1.03"}, "hops": [{"top_eV": 4.65, "neighbours_at_the_top_Å": "B 1.89, C 2.14, B 2.29, N 2.35, Si 2.54", "next_site_eV": 2.64, "neighbours_there_Å": "B 2.08, N 2.09, C 2.09, Si 2.19", "guest_moves_Å": 5.5, "film's_largest_move_Å": 2.3, "lesser_sites_passed": 9}, {"top_eV": 3.21, "neighbours_at_the_top_Å": "B 2.11, N 2.12, C 2.16, N 2.16, Si 2.31, Si 2.43", "next_site_eV": 2.66, "neighbours_there_Å": "B 2.05, C 2.07, N 2.08, Si 2.18", "guest_moves_Å": 0.1, "film's_largest_move_Å": 2.2, "lesser_sites_passed": 1}, {"top_eV": 3.16, "neighbours_at_the_top_Å": "N 2.15, B 2.17, N 2.17, C 2.18, Si 2.36, Si 2.42", "next_site_eV": 2.62, "neighbours_there_Å": "N 2.13, N 2.15, B 2.17, C 2.20, Si 2.34, Si 2.38", "guest_moves_Å": 0.8, "film's_largest_move_Å": 1.1, "lesser_sites_passed": 1}, {"top_eV": 4.88, "neighbours_at_the_top_Å": "B 2.08, N 2.15, Si 2.16, N 2.22, N 2.38, Si 2.45", "next_site_eV": 2.61, "neighbours_there_Å": "B 2.06, C 2.12, Si 2.17, N 2.41", "guest_moves_Å": 3.3, "film's_largest_move_Å": 0.7, "lesser_sites_passed": 1}, {"top_eV": 4.41, "neighbours_at_the_top_Å": "B 2.04, C 2.12, Si 2.21, N 2.41", "next_site_eV": 3.34, "neighbours_there_Å": "B 2.02, H 2.07, C 2.14, Si 2.25, N 2.45", "guest_moves_Å": 0.1, "film's_largest_move_Å": 2.9, "lesser_sites_passed": 1}, {"top_eV": 4.32, "neighbours_at_the_top_Å": "B 1.99, N 2.13, Si 2.25", "next_site_eV": 3.9, "neighbours_there_Å": "B 1.96, N 2.12, B 2.13", "guest_moves_Å": 3.0, "film's_largest_move_Å": 1.2, "lesser_sites_passed": 1}], "film's_bonds_changed_at_the_end": {"broken": {"B–N": 2}, "made": {"Si–N": 1, "B–C": 1}}, "lasting_change_in_the_film_eV": 0.86}}, "cell 2": {"search": "184 pulls and 13 bands met 67 sites and 10 converged saddles, in 6,221 force calls, of which the last 4,173 gained little or nothing.", "barrier_eV": {"r²SCAN": 2.63, "r²SCAN+rVV10": 2.68, "PBEsol": 3.08, "HSE06": 2.26, "DD-PBE0": 2.21}, "r²SCAN": {"lowest_site": {"film's_bonds_changed": {"broken": {"Si–N": 1, "B–C": 1, "B–N": 2}, "made": {"Si–N": 1, "B–N": 3}}, "neighbours_Å": "B 1.96, N 2.15, B 2.16, N 2.45", "guest's_Bader_charge_e": 0.23, "cell's_moment_μB": 0.0, "guest's_Hirshfeld_moment_μB": 0.77, "highest_filled_level": {"over_the_film's_valence_edge_eV": -0.31, "share_on_the_guest": 0.42}, "film's_strain_energy_eV": -0.07, "atoms_within_3.6_Å_of_the_guest_xyz": "B 1.12 1.58 -0.29; N 1.10 -0.44 1.79; B -1.75 -0.06 1.27; N 0.17 -2.43 0.19; N -1.04 1.09 1.94; N 2.10 0.94 -1.14; N -1.34 0.83 -2.29; H -1.20 -0.16 -2.51; N -2.80 0.52 0.32; Si 0.32 0.53 2.94; N 1.30 2.75 0.45; B 2.53 -0.44 1.77; Si 1.32 -2.35 1.77; C -1.96 -1.52 2.06; Si -2.72 1.20 -1.28; Si -1.27 -3.01 0.93; B -1.60 2.43 1.92; B 0.86 -3.40 -0.69"}, "highest_top": {"distance_from_the_lowest_site_Å": 7.5, "film's_bonds_changed_since_then": "none", "neighbours_Å": "H 2.32, N 2.34, N 2.35, N 2.49", "guest's_Bader_charge_e": 0.58, "cell's_moment_μB": 2.0, "guest's_Hirshfeld_moment_μB": 1.74, "lowest_empty_level": {"over_the_film's_valence_edge_eV": 1.13, "share_on_the_guest": 0.84}, "film's_strain_energy_eV": -1.13, "atoms_within_3.6_Å_of_the_guest_xyz": "H -0.97 -1.20 1.73; N 1.34 1.02 1.63; N 2.14 -0.07 -0.99; N 0.25 -2.31 -0.90; H -0.41 -2.06 -1.65; Si 2.71 0.25 0.68; H 2.22 0.61 -1.74; B 0.73 0.26 2.83; Si 1.86 -1.78 -1.54; H -2.61 1.48 -0.85; N -2.51 0.90 -1.68; N -1.59 -1.29 2.54; B -1.49 1.19 -2.66; N 2.71 -1.34 1.27"}, "hops": [{"top_eV": 1.25, "neighbours_at_the_top_Å": "B 1.98, N 2.06, N 2.07, Si 2.42", "next_site_eV": 1.01, "neighbours_there_Å": "N 1.95, B 2.01, N 2.07, Si 2.34", "guest_moves_Å": 1.9, "film's_largest_move_Å": 0.6}, {"top_eV": 1.3, "neighbours_at_the_top_Å": "B 2.02, N 2.09, N 2.17, Si 2.38", "next_site_eV": 0.75, "neighbours_there_Å": "B 1.97, N 2.21, N 2.26", "guest_moves_Å": 2.1, "film's_largest_move_Å": 0.9}, {"top_eV": 2.63, "top_is": "the highest point of a pull or a band, as no saddle converged", "neighbours_at_the_top_Å": "H 2.32, N 2.34, N 2.35, N 2.49", "next_site_eV": 1.95, "neighbours_there_Å": "N 2.22, N 2.27, N 2.33, N 2.53, Si 2.62", "guest_moves_Å": 7.0, "film's_largest_move_Å": 1.3, "lesser_sites_passed": 5}], "film's_bonds_changed_at_the_end": "none", "lasting_change_in_the_film_eV": 0.0}}, "cell 3": {"search": "24 paths that a learned potential proposed, 1788 pulls (575 of them drawing together atoms of the film that had lost a bond) and 36 bands met 553 sites and 135 converged saddles, in 66,141 force calls, of which the last 5,991 gained little or nothing. It had gone on from a lower site that was found after it first ended.", "barrier_eV": {"r²SCAN+rVV10": 3.11, "PBEsol": 2.95, "HSE06": 2.88, "DD-PBE0": 2.9}, "r²SCAN": {"lowest_site": {"film's_bonds_changed": {"broken": {"Si–N": 7, "B–C": 2, "B–N": 5, "N–H": 2}, "made": {"Si–N": 6, "B–N": 6, "N–H": 2, "C–N": 1}}, "neighbours_Å": "N 2.14, N 2.18, B 2.20, Si 2.29, Si 2.49, C 2.53", "guest's_Bader_charge_e": -0.25, "cell's_moment_μB": 0, "highest_filled_level": {"over_the_film's_valence_edge_eV": -0.14, "share_on_the_guest": 0.73}, "lowest_empty_level": {"over_the_film's_valence_edge_eV": 1.46, "share_on_the_guest": 0.4}, "film's_strain_energy_eV": -1.79, "atoms_within_3.6_Å_of_the_guest_xyz": "N 0.76 -0.91 -1.79; N -1.27 -1.44 -1.03; B -0.60 -0.54 -2.04; Si 0.61 1.69 1.42; Si -1.56 0.01 1.94; C 1.38 2.12 -0.17; Si 0.23 -2.63 -1.05; H 2.00 0.10 2.43; B -2.53 -1.90 -0.43; N 1.80 1.09 2.55; Si 2.29 -0.38 -2.40; N -1.03 0.15 -3.26; N -3.00 0.94 1.42; N -0.62 2.86 1.84; N 3.28 -0.60 -0.97; N -0.13 -3.56 0.41"}, "highest_top": {"distance_from_the_lowest_site_Å": 2.2, "film's_bonds_changed_since_then": {"broken": {"B–N": 1}, "made": {"Si–N": 2, "B–N": 1}}, "neighbours_Å": "C 2.06, B 2.11, B 2.37, B 2.38, N 2.43, B 2.75", "guest's_Bader_charge_e": -0.12, "cell's_moment_μB": 0, "highest_filled_level": {"over_the_film's_valence_edge_eV": 0.78, "share_on_the_guest": 0.59}, "film's_strain_energy_eV": 1.19, "atoms_within_3.6_Å_of_the_guest_xyz": "C 1.10 1.03 1.41; B 0.49 2.02 0.37; B 1.94 0.91 -1.00; B -1.11 -2.06 -0.40; N 0.26 -2.41 -0.20; N -1.53 -1.36 -1.65; C 1.83 -0.30 -2.01; Si 1.78 -1.90 -0.86; B -0.83 -0.48 -2.57; B 0.15 2.35 -1.62; N 0.56 -0.25 -2.84; C 1.46 2.42 -1.04; N -0.60 2.96 0.85; Si 2.85 0.68 1.33; Si 0.60 0.86 3.07; N 3.21 0.87 -0.26; N -1.85 -2.91 0.57; N 2.82 -2.09 0.55; Si -1.68 2.39 2.04; N -2.98 1.45 1.32"}, "hops": [{"top_eV": 1.93, "top_is": "the highest point of a pull or a band, as no saddle converged", "neighbours_at_the_top_Å": "Si 2.13, N 2.14, N 2.18, B 2.37", "next_site_eV": 0.46, "neighbours_there_Å": "Si 2.20, N 2.22, N 2.23, Si 2.29, B 2.38, N 2.43", "guest_moves_Å": 0.7, "film's_largest_move_Å": 1.9, "lesser_sites_passed": 5}, {"top_eV": 1.36, "neighbours_at_the_top_Å": "N 2.08, Si 2.23, B 2.29, Si 2.44, N 2.46", "next_site_eV": 0.12, "neighbours_there_Å": "N 2.14, N 2.18, B 2.19, Si 2.28, Si 2.56, C 2.56", "guest_moves_Å": 0.7, "film's_largest_move_Å": 0.7, "lesser_sites_passed": 5}, {"neighbours_at_the_top_Å": "C 2.06, B 2.11, B 2.37, B 2.38, N 2.43, B 2.75", "next_site_eV": 1.33, "neighbours_there_Å": "H 2.04, B 2.08, N 2.12, Si 2.37, N 2.42, B 2.48", "guest_moves_Å": 6.8, "film's_largest_move_Å": 1.3, "lesser_sites_passed": 6}, {"top_eV": 2.85, "neighbours_at_the_top_Å": "H 2.10, N 2.11, N 2.23, B 2.23, B 2.27, N 2.37, Si 2.46", "next_site_eV": 1.86, "neighbours_there_Å": "N 2.12, N 2.13, N 2.16, B 2.28", "guest_moves_Å": 0.2, "film's_largest_move_Å": 1.8}, {"top_eV": 3.01, "neighbours_at_the_top_Å": "N 1.99, N 2.02, N 2.51, B 2.55, Si 2.98", "next_site_eV": 1.47, "neighbours_there_Å": "N 2.06, N 2.08, B 2.10, N 2.15, N 2.16", "guest_moves_Å": 2.7, "film's_largest_move_Å": 0.7, "lesser_sites_passed": 1}, {"top_eV": 2.76, "neighbours_at_the_top_Å": "N 1.99, N 2.20", "next_site_eV": 2.27, "neighbours_there_Å": "N 2.15, N 2.19, N 2.21, N 2.71", "guest_moves_Å": 4.0, "film's_largest_move_Å": 1.6, "lesser_sites_passed": 5}], "film's_bonds_changed_at_the_end": {"broken": {"B–N": 1, "C–N": 1}, "made": {"Si–N": 3, "B–N": 1, "B–C": 1}}, "lasting_change_in_the_film_eV": -0.55}}}, "doubts": ["Some of these results are doubtful; see the notes after them."], "notes_on_the_results": {"doubts": ["At the lowest site in cell 1, the guest binds to or undoes a flaw of the cell's own (B with 2 bonds, C with 3 bonds, Si with 3 bonds), which may hold some of the charge, and may be rarer in a real film.", "At the lowest site in cell 2, in PBEsol, a hole lies in the film, or in a new bond between its anions.", "At the lowest site in cell 2, in r²SCAN, r²SCAN+rVV10, HSE06 and DD-PBE0, much of the spin lies in the film, away from the guest.", "At the lowest site in cell 2, the state in r²SCAN, r²SCAN+rVV10 and PBEsol has a moment of about 0 μB, but the structure was found with 2.", "At the lowest site in cell 2, the program questions the state or energy in r²SCAN, r²SCAN+rVV10 and PBEsol (cancelled_moments).", "The highest top in cell 2 is the highest point of a pull or a band, as no saddle converged, so it's rough, and more often too high than too low.", "At the lowest site in cell 2, the guest binds to or undoes a flaw of the cell's own (N with 2 bonds), which may hold some of the charge, and may be rarer in a real film.", "At the lowest site in cell 3, the guest binds to or undoes a flaw of the cell's own (B with 4 bonds, N with 4 bonds), which may hold some of the charge, and may be rarer in a real film."]}, "run_times": ["further relaxations at one charge, in r²SCAN at the searches' cutoff, in our DFT code, 3 runs (125 atoms): 620 to 2,579 s each on 16 vCPUs (Intel Xeon 6975P-C).", "a stretch of the search for hops, in r²SCAN at the searches' cutoff, in our DFT code, 11 runs (125 atoms): 340 to 3,893 s each on one H100.", "searches for saddles and their ends with a learned potential, and not DFT, 6 runs (125 atoms): 244 to 628 s each on one shared H100.", "saddles from proposed paths, in r²SCAN at the searches' cutoff, in our DFT code, 3 runs (125 atoms): 274 to 321 s each on one H100.", "single points in r²SCAN, with the search for lower states, in our DFT code, 12 runs (124 to 125 atoms): 132 to 1,121 s each on 8 vCPUs (AMD EPYC, AMD EPYC 9755, Intel Xeon).", "single points in r²SCAN, then r²SCAN+rVV10, then PBEsol, with the search for lower states, in our DFT code, 7 runs (125 atoms): 203 to 493 s each on 8 vCPUs (AMD EPYC 9755, Intel Xeon).", "single points in HSE06, then DD-PBE0, with the search for lower states, in our DFT code, 7 runs (125 atoms): 31 to 54 s each on one H100.", "relaxations of the film with the guest taken out, in r²SCAN at the searches' cutoff, in our DFT code, 4 runs (124 atoms): 157 to 431 s each on 4 vCPUs (AMD EPYC 9755, Intel Xeon).", "bands that could complete a lower chain, in r²SCAN at the searches' cutoff, in our DFT code, 3 runs (125 atoms): 59 to 156 s each on one H100."]}